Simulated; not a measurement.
{"formula": "Zr3VCo8", "space_group": "R3m", "property": "magnetic moments under pressure", "method": {"name": "r²SCAN, from cells of slightly less and more volume with the shape and atoms relaxed, at 0 K", "program": "dft", "known_error": "In our tests of r²SCAN on three strongly magnetic metals, the net moment's fall with pressure was within 12% of the measured one in two of them, but three times too small in YFe₂, and in 29 crystals whose d ln m/d ln V was 1 or more, another meta-GGA found no magnetic order in half, and typically differed by a factor of two in the rest."}, "notes": ["The remaining notes are on the crystal's structure and ground state.", "r²SCAN puts the magnetic metals Cr, Fe and Co too low in energy beside many of their compounds, so one that has been made can seem unstable, most of all where that element is among its competing phases.", "r²SCAN can give a metal moments that are too large, or that the real one lacks, and can choose the wrong order."], "caution": "Some of these results are doubtful; see the notes after them.", "values": {"log_moment_slope_with_log_volume": 1.86, "hydrostatic_bulk_modulus_GPa": 163}, "structure": {"cell": {"a": 4.848, "c": 23.82}, "sites": [["Zr", "3a", 0, 0, 0], ["Zr", "3a", 0, 0, 0.1283], ["Zr", "3a", 0, 0, 0.5111], ["V", "3a", 0, 0, 0.6312], ["Co", "3a", 0, 0, 0.3169], ["Co", "3a", 0, 0, 0.8175], ["Co", "9b", 0.1674, 0.8326, 0.4003], ["Co", "9b", 0.1673, 0.8327, 0.9008]], "relaxed_in": "r²SCAN", "starting_structure": "a calculated one from the Alexandria database"}, "ground_state": {"method": "r²SCAN", "program": "dft", "energy_above_hull_meV_per_atom": 59, "magnetic_order": "ferromagnetic"}, "notes_on_the_results": {"notes": ["With 2% less and more volume (steps of 0.02 in ln V), and the shape and atoms relaxed, in the same magnetic order, the pressure changes by +3.43 and −3.09 GPa, which is a bulk modulus of 163 GPa. Each 1% of volume changes a by 0.32% and c by 0.36%.", "The integral of the spin density's size, which is 1.31 μB per atom, changes by −3.61% when squeezed and by +3.82% when stretched, so d ln m/d ln V is 1.86. The net moment changes by −0.335 and +0.382 μB per formula unit.", "Its elastic constants didn't settle whether the structure is mechanically stable, and these results are for it with its symmetry kept."]}, "run_times": {"this_property": ["r²SCAN relaxation in a fixed cell, 5 runs (12 atoms, 500 k-points, spin-polarised): from 23 s (2 steps) to 85 s (3 steps) on 16 vCPUs, summing to 4.7 min."]}}